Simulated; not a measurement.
{"formula": "TaRu", "space_group": "P4/mmm", "property": "vacancy", "of": {"defect": "Ta vacancy", "charge": 0}, "method": {"name": "r²SCAN supercell, relaxed in a fixed cell", "program": "dft", "known_error": "In 25 pure metals the vacancy's energy was 0.3 eV from the measured one on average and up to 1.1 eV off; no alloy or metallic compound was checked, and of magnetic compounds only two oxides, whose O vacancies were 0.3 and 0.9 eV too high."}, "notes": ["The values leave out spin–orbit coupling.", "The remaining notes are on the crystal's structure and ground state.", "A real form can lie above another if it is made at high pressure or temperature. DFT can also misrank two forms, as r²SCAN puts rutile above anatase, and hcp Co above bcc."], "caution": "The crystal's structure or ground state is in some doubt; see the notes after the results.", "values": {"formation_energy_with_its_atom_put_in_its_element_eV": null, "element_as": null, "change_of_net_moment_muB": null}, "structure": {"cell": {"a": 3.044, "c": 3.393}, "sites": [["Ta", "1a", 0, 0, 0], ["Ru", "1d", 0.5, 0.5, 0.5]], "relaxed_in": "r²SCAN", "starting_structure": "a measured one from the Crystallography Open Database"}, "ground_state": {"method": "r²SCAN", "program": "dft", "energy_above_hull_meV_per_atom": 76, "magnetic_order": "none"}, "notes_on_the_results": {"notes": ["Its energy isn't settled. The crystal itself has a lower form, into which the defect lets it relax. With the atom put back, the supercell of 48 atoms relaxes to 59 meV per atom under the crystal, or 2.83 eV in all. There Ta has moved furthest, by 0.35 Å, and to within 0.1 Å the space group is P-1. In a supercell of 48 atoms that repeats every 9.3 Å, the calculation gave 1.94 eV for the vacancy, against bcc Ta (space group Im-3m). The vacancy is set against the supercell relaxed without it, which lies 2.83 eV under the undistorted crystal. A lone vacancy's energy in this crystal may be very different, so nothing here counts as a value. A learned potential (PET-OMat) finds the crystal itself ready to distort, as DFT does, so DFT started from the undistorted crystal. Other minima weren't looked for, and one may be lower.", "The remaining notes are on the crystal's structure and ground state.", "The crystal lies 76 meV per atom above another structure of this formula, one from our own calculations in space group P2/m."]}, "run_times": {"this_property": ["The learned potential PET-OMat, relaxations of a supercell with a vacancy (47 atoms, 1 defect position): 22 s on 16 vCPUs (AMD EPYC).", "r²SCAN relaxation in a fixed cell, 2 runs (3×3×3 k-mesh): 4.5 min (48 atoms, 7 steps) and 5.3 min (47 atoms, 11 steps) on 16 vCPUs (AMD EPYC).", "r²SCAN single point, 4 runs: from 1.9 min (47 atoms, 3×3×3 k-mesh, spin-polarised) to 7.8 min (47 atoms, 210 k-points) on 16 vCPUs, summing to 18 min.", "r²SCAN single point, 2 runs (2 atoms): 4 s (648 k-points) and 33 s (5,040 k-points) on 4 vCPUs (AMD EPYC).", "Together these used 7.7 vCPU-hours.", "Its runs, timed or not, include those on the perfect crystal, but not any shared ones behind its element's energy."]}}